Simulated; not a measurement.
{"title": "Ligand swap with a co-reactant, on α-cristobalite SiO₂(101) with 4.9 single silanols per nm²: first NbCl₅ binds at O–H and loses Cl as HCl; and in this step BEt₃ swaps Et for the grafted group's Cl", "sort": "ligand swap with a co-reactant", "process": "Steps of this sort occur in a co-reactant's half-cycle of atomic layer deposition. These molecules and this surface are one of many combinations that were calculated for comparison, and need not be a working process.", "equation": "O–NbCl₄* + BEt₃ → O–NbEtCl₃* + BEt₂Cl", "notation": "A star marks what is bound to the surface. The atoms before a grafted atom count the surface's hydrogens that its ligands have taken, and it may be bonded to more. Et is ethyl.", "surface": "α-cristobalite SiO₂(101) with 4.9 single silanols per nm², carrying the product of O–H* + NbCl₅ → O–NbCl₄* + HCl. Its Nb atom is bonded to one O and one OH of the face's own", "molecules": ["NbCl₅, niobium pentachloride", "BEt₃, triethylborane"], "series": [{"series": "on α-cristobalite SiO₂(101) with 4.9 single silanols per nm²: first MCl₅ binds at O–H and loses Cl as HCl; and in this step BEt₃ swaps Et for the grafted group's Cl", "what_changes": "the central atom M", "here": "Nb"}, {"series": "on α-cristobalite SiO₂(101) with 4.9 single silanols per nm²: first NbCl₅ binds at O–H and loses Cl as HCl; and in this step a molecule swaps Et for the grafted group's Cl", "what_changes": "the molecule", "here": "BEt₃"}], "method": {"slab": "The slab was cut from the bulk crystal, with two sheets of tetrahedra. Its lowest layers are held at the bulk's places, and their cut bonds are capped with H. Its top was annealed with the learned potential PET-MAD-S 1.6, and r²SCAN+rVV10 then chose among several forms. The cell has r²SCAN+rVV10's own lattice constants. For this record DFT relaxed all but the 40 held atoms of the slab's 116 (NbSi₃₂H₁₅O₆₄Cl₄), in a periodic cell of 12.86 by 12.86 Å at 99° (1.63 nm²) that is 27.5 Å high. Any DFT that went into making the slab beforehand, as for its lattice constants, was done in our DFT code, another plane-wave PAW code.", "dft": "Plane-wave PAW DFT in VASP 6.6.1, with a cutoff of 500 eV, the Γ point alone, Gaussian smearing of 0.01 eV and a dipole correction. Each gas is one molecule in a box, at the same cutoff. The PAW datasets are VASP's B_GW, C_GW_new, Cl_h, H_GW, Nb_sv_GW, O_GW_new and Si, whose projectors are applied in real space on slabs. Structures were converged on r²SCAN+rVV10's own forces, to 0.03 eV/Å unless a doubt says otherwise, by our optimiser, in which a learned potential only chooses the next point. Each energy is then a single point from a fresh start, with its total moment held at a whole number. Where a closed shell on a slab had orbitals that polarise easily, or a narrow gap, a start with opposed moments was tried too, and a triplet if that won, if the gap was narrow or, in r²SCAN+rVV10, if one atom had filled and empty levels close together. A molecule with a small gap was tried at other total moments. Other methods began from r²SCAN+rVV10's moments, and on a slab kept an open shell's total. The lowest state is given, and that search can miss a lower one. The values in HSE06-D3(BJ), rev-vdW-DF2 and RPBE are such single points on r²SCAN+rVV10's structures, and not those methods' own minima or saddles. RPBE has no dispersion term, so can put a state that dispersion binds, as it does a large adsorbed molecule, far too high. Short launches in RPBE start each run, seed its spins, and print the charges of r²SCAN+rVV10's orbitals, which they then hold still. Their energies and forces, of which VASP can warn, aren't used.", "search": "Paths were searched with the potential PET-MAD (PET-MAD-S 1.6, learned from r²SCAN without spin), with D3(BJ) added. From 4 choices of reacting atoms it relaxed 224 poses with the bonds half made, tried to climb from 33 of them to saddles, and drove the bonds from 20 other starts, and found 35 paths, repeats included. A second learned potential made 192 further searches for saddles and relaxed 200 poses of the adsorbed gas. The path that is given began as the second potential's proposal. 8 of the lowest paths were then tried in DFT. The record gives one that runs downhill from the gas if there is one, and otherwise the lowest, preferring those without side reactions. Each saddle has a negative curvature in DFT, and was followed down on both sides. A lower path, or another reaction altogether, may exist. Any barrier between the gas and the path's start wasn't searched for in DFT.", "clusters": "A value “on a cluster” is the slab's in HSE06-D3(BJ), plus the named method's less HSE06-D3(BJ)'s on C6H20BCl4NbO2Si, which is cut from each structure around the reacting atoms, with H on its 4 cut bonds. A gas is its own cluster. Those runs are PySCF's, all-electron and scalar-relativistic (X2C), with density fitting and no counterpoise correction. The functionals are in x2c-TZVPPall with added diffuse functions, and the VV10 and rVV10 terms are evaluated on densities that were converged without them. Whatever the cluster leaves out, such as most of a molecule's binding by dispersion, stays the hybrid's. As a test of the cut, the change from r²SCAN+rVV10 to HSE06-D3(BJ) in the barrier differs by 0.08 eV between cluster and slab, or 7% of that value. In six other cases, ωB97M-V's values on a cluster lay a mean 0.07 eV (6%) from its values on the whole slab in our DFT code, mostly binding more, and 0.19 eV (25%) for one adsorption.", "zero_point_terms": "They are harmonic, from the vibrations of 14 atoms at and around the reacting bonds, with all the others held. Each is for r²SCAN+rVV10's own states, and needn't suit a method whose value is between others. None is given for a value whose free molecule isn't wholly among those atoms. DFT's are from central differences of 0.03 Å, which soften the turning of an X–H, so that a free H₂'s or HF's reads up to about 200i cm⁻¹. "}, "known_errors": ["This sort of step hasn't been checked against measurements. Where 17 of our saddles' energies from the gas were set against experiments, mostly for small molecules on silicon and metals, r²SCAN+rVV10 was off by 0.38 eV on average (70% of their mean size), and too low in 16. On the same structures the error was 0.30 eV (55%) in rev-vdW-DF2, 0.28 eV (51%) in RPBE. These checks, and any counts of repeated searches, are from calculations in our DFT code, another code. On our DFT code's structures for 81 cases, VASP's barriers and energies differed from that code's by a mean 0.016 eV in r²SCAN+rVV10 (1.4% of their mean size), by 0.009 eV or less in HSE06-D3(BJ) and RPBE (under 1%), and by 0.031 eV in rev-vdW-DF2 (3%). In the 38 quickest of 64 cases that were repeated whole, r²SCAN+rVV10's values differed by a median 0.013 eV (1%). But three of those searches ended with another path or site, and had values up to fourfold, or 1.5 eV, apart.", "In 97 random steps of this kind, searched with one potential, a second search with twice the tries found a path more than 0.1 eV lower, or one with no barrier, in 16, where barriers averaged 0.9 eV. Three slower ones hadn't ended, and neither search can find a mechanism that wasn't among its routes.", "In our DFT code, a finer k-mesh moved barriers and reaction energies by under 0.01 eV on average (under 1%), and by 0.17 eV at most.", "Energies are electronic ones, extrapolated to no smearing, with no zero-point, thermal or entropy terms and no spin–orbit coupling. They hold for this slab and coverage, and the slab's size wasn't varied for this case."], "reacting_bonds": {"site_and_mechanism": "through a ring of four atoms", "bonds_to_form": ["Nb112–C119", "B117–Cl115"], "bonds_to_break": ["C119–B117"], "bonds_free_to_break_or_stay": ["Nb112–Cl115"]}, "outcome": "One saddle was found on the path.", "values": [{"quantity": "barrier", "definition": "The energy of the saddle less that of the adsorbed complex. The path itself starts 0.39 eV above the latter, and no barrier between those two was calculated.", "eV": {"r²SCAN+rVV10": 1.04, "HSE06-D3(BJ)": 0.96, "rev-vdW-DF2": 0.96, "RPBE": 1.09, "ωB97M-V on a cluster": 1.06}, "agreement": "The slab's 3 methods with dispersion span 0.08 eV, or 8% of r²SCAN+rVV10's value.", "zero_point_term_to_add_eV": {"r²SCAN+rVV10": -0.06}}, {"quantity": "saddle's energy from the gas", "definition": "The energy of the saddle less that of the reactants apart. It's negative where the saddle lies below the gas's level.", "eV": {"r²SCAN+rVV10": 0.44, "HSE06-D3(BJ)": 0.35, "rev-vdW-DF2": 0.43, "RPBE": 1.53, "ωB97M-V on a cluster": 0.45}, "agreement": "The slab's 3 methods with dispersion agree on the sign, and span 0.09 eV, or 20% of r²SCAN+rVV10's value. RPBE, without dispersion, has the same sign as r²SCAN+rVV10."}, {"quantity": "reverse barrier", "definition": "The energy of the saddle less that of the path's end.", "eV": {"r²SCAN+rVV10": 0.54, "HSE06-D3(BJ)": 0.62, "rev-vdW-DF2": 0.49, "RPBE": 0.73, "ωB97M-V on a cluster": 0.7}, "agreement": "The slab's 3 methods with dispersion span 0.13 eV, or 24% of r²SCAN+rVV10's value.", "zero_point_term_to_add_eV": {"r²SCAN+rVV10": 0.0}}, {"quantity": "largest rise", "definition": "Each method's own largest rise from one state to a later one, between the reactants and the products, among the states that it calculated. In r²SCAN+rVV10 it's from the adsorbed complex to the saddle.", "eV": {"r²SCAN+rVV10": 1.04, "HSE06-D3(BJ)": 0.96, "rev-vdW-DF2": 0.96, "RPBE": 1.53, "ωB97M-V on a cluster": 1.06}, "agreement": "The slab's 3 methods with dispersion span 0.08 eV, or 8% of r²SCAN+rVV10's value.", "zero_point_term_to_add_eV": {"r²SCAN+rVV10": -0.06}}, {"quantity": "adsorption energy", "definition": "The energy of the adsorbed complex less that of the reactants apart. It's negative where the gas binds, before it reacts. Only places near the reacting sites were searched.", "eV": {"r²SCAN+rVV10": -0.61, "HSE06-D3(BJ)": -0.6, "rev-vdW-DF2": -0.54, "RPBE": 0.44, "ωB97M-V on a cluster": -0.61}, "agreement": "The slab's 3 methods with dispersion agree on the sign, and span 0.07 eV, or 11% of r²SCAN+rVV10's value. RPBE, without dispersion, has the opposite sign to r²SCAN+rVV10."}, {"quantity": "reaction energy", "definition": "The energy of the products apart less that of the reactants apart. It's negative where the step releases energy. The surface after was relaxed from this path's end, and may not be in its lowest form.", "eV": {"r²SCAN+rVV10": 0.41, "HSE06-D3(BJ)": 0.23, "rev-vdW-DF2": 0.4, "RPBE": 0.11, "ωB97M-V on a cluster": 0.3}, "agreement": "The slab's 3 methods with dispersion agree on the sign, and span 0.18 eV, or 44% of r²SCAN+rVV10's value. RPBE, without dispersion, has the same sign as r²SCAN+rVV10."}, {"quantity": "reaction energy to the lowest product found", "definition": "The same equation's energy, to the lowest product of a separate search over sites and conformers, which a learned potential proposed and DFT relaxed. No path to that product was calculated. This case's series take this value. Its route or site, before it relaxed: through a ring of four atoms. In it Nb112 is bonded to O98, C119, Cl114, Cl113, Cl115 and O104; C119 is bonded to H123, H124, C118 and Nb112. It's the lower of the two in r²SCAN+rVV10, but in RPBE the product of the plain reaction energy lies lower.", "eV": {"r²SCAN+rVV10": 0.35, "HSE06-D3(BJ)": 0.25, "rev-vdW-DF2": 0.4, "RPBE": 0.31}, "agreement": "The slab's 3 methods with dispersion agree on the sign, and span 0.15 eV, or 43% of r²SCAN+rVV10's value. RPBE, without dispersion, has the same sign as r²SCAN+rVV10."}, {"quantity": "reaction energy before anything leaves", "definition": "The energy of the path's end less that of the reactants apart.", "eV": {"r²SCAN+rVV10": -0.11, "HSE06-D3(BJ)": -0.27, "rev-vdW-DF2": -0.07, "RPBE": 0.8, "ωB97M-V on a cluster": -0.24}, "agreement": "The slab's 3 methods with dispersion agree on the sign, and span 0.20 eV, or 182% of r²SCAN+rVV10's value. RPBE, without dispersion, has the opposite sign to r²SCAN+rVV10."}, {"quantity": "desorption energy of what leaves", "definition": "The energy of the products apart less that of the path's end. It includes the surface's relaxation afterwards, and no barrier to it was searched for.", "eV": {"r²SCAN+rVV10": 0.52, "HSE06-D3(BJ)": 0.5, "rev-vdW-DF2": 0.47, "RPBE": -0.69, "ωB97M-V on a cluster": 0.54}, "agreement": "The slab's 3 methods with dispersion agree on the sign, and span 0.05 eV, or 10% of r²SCAN+rVV10's value. RPBE, without dispersion, has the opposite sign to r²SCAN+rVV10."}], "rate_constants": {"about": "log₁₀ of rates in s⁻¹ over one saddle at one site, by harmonic transition-state theory. Each takes its method's energies, and r²SCAN+rVV10's quantum vibrations of the atoms that the zero-point terms cover, with those under 50 cm⁻¹ raised to that. The spread is that of the methods with dispersion. It isn't the whole error, since tunnelling, other paths, anharmonic motion and the other atoms' entropy are left out. None is given where a barrier is too low for the theory, or from a molecule that the method binds by under 3kT. They haven't been checked against measurements, and aren't rates of growth or etching.", "tables": [{"of": "From the adsorbed complex over the saddle. The molecule can desorb instead, so this doesn't rank gases by how readily they react.", "rates": [{"celsius": 100, "log10_per_second": {"r²SCAN+rVV10": -1.1, "HSE06-D3(BJ)": 0.0, "rev-vdW-DF2": 0.0, "RPBE": null, "ωB97M-V on a cluster": -1.3}, "spread_in_decades": 1.3}, {"celsius": 200, "log10_per_second": {"r²SCAN+rVV10": 1.7, "HSE06-D3(BJ)": 2.6, "rev-vdW-DF2": 2.6, "RPBE": null, "ωB97M-V on a cluster": 1.6}, "spread_in_decades": 1.0}, {"celsius": 300, "log10_per_second": {"r²SCAN+rVV10": 3.6, "HSE06-D3(BJ)": 4.4, "rev-vdW-DF2": 4.3, "RPBE": null, "ωB97M-V on a cluster": 3.5}, "spread_in_decades": 0.9}, {"celsius": 400, "log10_per_second": {"r²SCAN+rVV10": 4.9, "HSE06-D3(BJ)": 5.6, "rev-vdW-DF2": 5.5, "RPBE": null, "ωB97M-V on a cluster": 4.8}, "spread_in_decades": 0.8}]}, {"of": "Backwards from the path's end over the saddle. The molecule can desorb instead, so this doesn't rank gases by how readily they react.", "rates": [{"celsius": 100, "log10_per_second": {"r²SCAN+rVV10": 4.9, "HSE06-D3(BJ)": 3.8, "rev-vdW-DF2": 5.6, "RPBE": null, "ωB97M-V on a cluster": 2.8}, "spread_in_decades": 2.8}, {"celsius": 200, "log10_per_second": {"r²SCAN+rVV10": 6.5, "HSE06-D3(BJ)": 5.6, "rev-vdW-DF2": 7.0, "RPBE": null, "ωB97M-V on a cluster": 4.8}, "spread_in_decades": 2.2}, {"celsius": 300, "log10_per_second": {"r²SCAN+rVV10": 7.5, "HSE06-D3(BJ)": 6.7, "rev-vdW-DF2": 7.9, "RPBE": null, "ωB97M-V on a cluster": 6.1}, "spread_in_decades": 1.8}, {"celsius": 400, "log10_per_second": {"r²SCAN+rVV10": 8.2, "HSE06-D3(BJ)": 7.6, "rev-vdW-DF2": 8.5, "RPBE": null, "ωB97M-V on a cluster": 7.0}, "spread_in_decades": 1.5}]}]}, "notes": ["HSE06-D3(BJ)'s exact exchange is on VASP's coarser grid (PRECFOCK = Fast). "], "states": {"about": "All of these are r²SCAN+rVV10's, unless a key names another method. An atom's number is its place in the cell, and a bonded neighbour is any atom within about 1.3 times the sum of the covalent radii, which at a saddle can be a mere contact. Energies count from the surface before the step, with any arriving gas far away. An imaginary wavenumber is from DFT's curvature along a direction that the optimiser's model gave, so its size is roughly a lower limit. Stiff vibrations are the harmonic ones above 1300 cm⁻¹, of the atoms around the reacting bonds alone. A slab's gap and edges are those of the whole thin slab at its k-points, surface states and underside included, so they aren't the material's own. Where a molecule has no bound empty level, its LUMO is a state of its box. The dipole is the whole cell's, and is positive where its positive end is on top. Bader's charges are from VASP's smooth valence density, in basins that critic2 found, and in tests lay up to 0.23 e from those of our DFT code (about 6% of Si's, and 10% of H's). ", "in_order": [{"state": "the surface before the step", "is": "a minimum", "lengths_Å": {"Nb112–Cl115": 2.38}, "bonded_neighbours_Å": {"Nb112": "O98 1.90, O104 2.40, Cl116 2.26, Cl114 2.33, Cl113 2.36, Cl115 2.38", "Cl115": "Nb112 2.38"}, "bader_charges_e": {"Nb112": 2.56, "Cl115": -0.56}, "gap_eV": {"r²SCAN+rVV10": 2.74, "HSE06-D3(BJ)": 3.63}, "band_edges_from_the_vacuum_eV": {"r²SCAN+rVV10": {"highest_filled": -7.95, "lowest_empty": -5.21}, "HSE06-D3(BJ)": {"highest_filled": -8.58, "lowest_empty": -4.95}}, "dipole_e_Å": -0.35}, {"state": "the arriving gas", "is": "a molecule of BC₆H₁₅", "lengths_Å": {"C119–B117": 1.57}, "stiff_vibrations_per_cm": [1469, 3005, 3051], "bonded_neighbours_Å": {"B117": "C126 1.57, C133 1.57, C119 1.57", "C119": "H123 1.10, H124 1.10, C118 1.54, B117 1.57"}, "bader_charges_e": {"B117": 1.97, "C119": -0.58}, "homo_lumo_gap_eV": {"r²SCAN+rVV10": 5.99, "HSE06-D3(BJ)": 6.82}}, {"state": "the adsorbed complex", "is": "a minimum off the path, the lowest that was found with the gas whole, which may lie at another site", "energy_eV": -0.61, "lengths_Å": {"C119–B117": 1.57, "H127–H111": 2.03, "C125–H111": 2.49}, "stiff_vibrations_per_cm": [1469, 3010, 3056], "bonded_neighbours_Å": {"H111": "O107 0.96", "B117": "C119 1.57, C133 1.57, C126 1.57", "C119": "H123 1.10, H124 1.10, C118 1.54, B117 1.57", "C125": "H128 1.09, H129 1.09, H127 1.10, C126 1.53", "H127": "C125 1.10"}, "bader_charges_e": {"H111": 0.66, "B117": 1.96, "C119": -0.59, "C125": 0.1, "H127": -0.07, "sum over the atoms from the gas": 0.02}, "gap_eV": {"r²SCAN+rVV10": 1.94, "HSE06-D3(BJ)": 2.88}, "dipole_e_Å": -0.18}, {"state": "the path's start", "is": "a minimum", "energy_eV": -0.22, "lengths_Å": {"Nb112–C119": 3.33, "B117–Cl115": 3.75, "C119–B117": 1.59, "Nb112–Cl115": 2.32}, "other_bonds_since_the_reactants": "O104–Nb112 parted"}, {"state": "the saddle", "is": "a saddle", "energy_eV": 0.44, "lengths_Å": {"Nb112–C119": 2.3, "B117–Cl115": 1.92, "C119–B117": 2.19, "Nb112–Cl115": 2.54}, "angles_deg": {"B117–C119–Nb112": 85, "Cl115–Nb112–C119": 84, "C119–B117–Cl115": 103, "Nb112–Cl115–B117": 85}, "stiff_vibrations_per_cm": [1346, 1442, 2630, 3096], "bonded_neighbours_Å": {"Nb112": "O98 1.88, H124 2.03, C119 2.30, Cl116 2.33, Cl114 2.33, Cl113 2.40, Cl115 2.54", "Cl115": "B117 1.92, Nb112 2.54", "B117": "C126 1.57, C133 1.58, Cl115 1.92", "C119": "H123 1.09, H124 1.14, C118 1.52, Nb112 2.30"}, "bader_charges_e": {"Nb112": 2.46, "Cl115": -0.65, "B117": 1.83, "C119": -0.37}, "gap_eV": {"r²SCAN+rVV10": 2.9, "HSE06-D3(BJ)": 3.64}, "dipole_e_Å": -0.04, "other_bonds_since_the_reactants": "Nb112–H124 formed, and O104–Nb112 parted"}, {"state": "the path's end", "is": "a minimum", "energy_eV": -0.11, "lengths_Å": {"Nb112–C119": 2.16, "B117–Cl115": 1.82, "C119–B117": 3.88, "Nb112–Cl115": 2.98}, "stiff_vibrations_per_cm": [1388, 2841, 3095], "bonded_neighbours_Å": {"Nb112": "O98 1.89, C119 2.16, Cl116 2.28, Cl114 2.33, Cl113 2.41, Cl115 2.98", "Cl115": "B117 1.82, Nb112 2.98", "B117": "C133 1.55, C126 1.55, Cl115 1.82", "C119": "H123 1.09, H124 1.12, C118 1.51, Nb112 2.16"}, "bader_charges_e": {"Nb112": 2.4, "Cl115": -0.71, "B117": 1.98, "C119": -0.33}, "gap_eV": {"r²SCAN+rVV10": 2.82, "HSE06-D3(BJ)": 3.74}, "dipole_e_Å": 0.04, "other_bonds_since_the_reactants": "O104–Nb112 parted"}, {"state": "the surface after the step", "is": "a minimum", "lengths_Å": {"Nb112–C119": 2.15}, "stiff_vibrations_per_cm": [1386, 2965, 3017], "bonded_neighbours_Å": {"Nb112": "O98 1.89, C119 2.15, Cl116 2.26, Cl114 2.32, Cl113 2.38", "C119": "H124 1.10, H123 1.10, C118 1.51, Nb112 2.15"}, "bader_charges_e": {"Nb112": 2.38, "C119": -0.33}, "gap_eV": {"r²SCAN+rVV10": 3.11, "HSE06-D3(BJ)": 4.06}, "band_edges_from_the_vacuum_eV": {"r²SCAN+rVV10": {"highest_filled": -7.49, "lowest_empty": -4.38}, "HSE06-D3(BJ)": {"highest_filled": -8.11, "lowest_empty": -4.05}}, "dipole_e_Å": -0.13, "other_bonds_since_the_reactants": "O104–Nb112 parted"}, {"state": "the leaving gas", "is": "a molecule of BC₄H₁₀Cl", "lengths_Å": {"B117–Cl115": 1.77}, "bonded_neighbours_Å": {"Cl115": "B117 1.77", "B117": "C126 1.56, C133 1.56, Cl115 1.77"}, "bader_charges_e": {"Cl115": -0.72, "B117": 1.98}, "homo_lumo_gap_eV": {"r²SCAN+rVV10": 5.76, "HSE06-D3(BJ)": 6.63}}]}, "structures": {"about": "Positions in Å of the reacting groups and the atoms that hold them, with the vacuum along +z. The slab is periodic in its plane, so two bonded atoms may be printed a cell apart. The minima and saddles are r²SCAN+rVV10's.", "the path's start": "O98 1.44 11.00 14.00; Nb112 1.47 11.11 15.88; Cl113 2.61 13.06 16.15; Cl114 1.11 10.70 18.15; Cl115 3.17 9.53 15.96; Cl116 -0.77 11.71 15.75; B117 0.69 6.72 16.15; C118 -1.47 8.21 15.66; C119 0.05 8.09 15.66; H120 -1.82 9.16 15.27; H121 -1.92 7.43 15.04; H122 -1.88 8.10 16.67; H123 0.48 8.39 14.69; H124 0.47 8.78 16.42; C125 3.10 5.87 16.77; C126 2.11 6.25 15.66; H127 4.03 5.47 16.35; H128 2.68 5.11 17.44; H129 3.37 6.73 17.39; H130 1.93 5.36 15.04; H131 2.59 6.97 14.98; C132 0.09 6.68 18.60; C133 -0.06 5.92 17.27; H134 -0.37 7.67 18.55; H135 -0.38 6.14 19.43; H136 1.14 6.82 18.86; H137 -1.13 5.82 17.04; H138 0.33 4.90 17.39", "the saddle": "O98 1.34 10.87 14.04; Nb112 1.03 11.00 15.89; Cl113 2.57 12.82 16.15; Cl114 0.41 10.89 18.14; Cl115 3.15 9.73 16.45; Cl116 -0.80 12.40 15.56; B117 1.99 8.22 16.62; C118 -0.82 8.00 16.42; C119 0.14 8.90 15.66; H120 -1.75 7.91 15.84; H121 -0.43 6.99 16.54; H122 -1.08 8.41 17.40; H123 0.39 8.48 14.68; H124 -0.52 9.79 15.41; C125 3.53 6.28 16.00; C126 2.35 7.14 15.54; H127 3.79 5.54 15.24; H128 3.29 5.73 16.92; H129 4.43 6.88 16.18; H130 1.49 6.48 15.35; H131 2.60 7.60 14.58; C132 2.87 8.03 19.07; C133 1.68 7.83 18.12; H134 3.08 9.10 19.22; H135 2.65 7.60 20.05; H136 3.78 7.56 18.70; H137 0.82 8.36 18.53; H138 1.40 6.77 18.11", "the path's end": "O98 1.05 11.11 13.88; Nb112 0.65 11.02 15.73; Cl113 2.62 12.33 16.15; Cl114 0.64 10.38 17.97; Cl115 2.82 9.00 15.46; Cl116 -1.06 12.53 15.91; B117 3.03 7.56 16.55; C118 -0.66 8.04 16.24; C119 -0.29 9.13 15.28; H120 -1.34 7.32 15.76; H121 0.22 7.47 16.56; H122 -1.15 8.42 17.14; H123 0.13 8.72 14.36; H124 -1.18 9.73 14.99; C125 4.31 5.41 15.97; C126 2.96 6.16 15.89; H127 4.21 4.39 15.60; H128 4.67 5.36 17.00; H129 5.07 5.92 15.37; H130 2.21 5.57 16.45; H131 2.62 6.19 14.85; C132 4.09 9.09 18.42; C133 3.27 7.85 18.05; H134 3.64 9.99 18.02; H135 4.17 9.20 19.50; H136 5.11 9.02 18.02; H137 2.25 7.96 18.47; H138 3.68 6.95 18.53"}, "run_times": ["search for the lowest product with the learned potential PET-MAD and D3(BJ), 2 runs (118 to 138 atoms): 461 to 897 s each on 16 vCPUs (AMD EPYC).", "first guesses at the step's saddles with the learned potential PET-MAD and D3(BJ), 2 runs (118 to 138 atoms): 356 to 717 s each on 16 vCPUs (AMD EPYC).", "relaxations with a learned potential, and not DFT, 3 runs (116 to 138 atoms): 15 to 44 s each on one shared H100.", "checks of the proposed structures with the learned potential PET-MAD and D3(BJ), 3 runs (118 to 138 atoms): 43 to 343 s each on 8 vCPUs (AMD EPYC, Intel Xeon).", "search for the step's paths with the learned potential PET-MAD and D3(BJ) (138 atoms): 8,001 s on 16 vCPUs (AMD EPYC).", "searches for saddles and their ends with a learned potential, and not DFT, 3 runs (138 atoms): 44 to 213 s each on one shared H100.", "single points of a molecule or a capped cluster in HSE06-D3(BJ), ωB97M-V, r²SCAN+rVV10, in a triple-zeta basis, in PySCF, 4 runs (13 to 22 atoms): 74 to 203 s each on 8 vCPUs (AMD EPYC).", "single points of a molecule or a capped cluster in HSE06-D3(BJ), ωB97M-V, r²SCAN+rVV10, in a triple-zeta basis, in PySCF, 3 runs (35 atoms): 509 to 641 s each on 16 vCPUs (AMD EPYC, Intel Xeon)."]}